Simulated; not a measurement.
{"formula": "V5CrMn4", "space_group": "P4/mmm", "property": "magnetic ground state among collinear orders", "method": {"name": "r²SCAN", "program": "dft", "known_error": "On metals of V to Ni other than oxides and halides in our tests, it told rightly whether a magnet has a net moment or is an antiferromagnet in 82 of 96, made strong magnets' net moments 14% too large on average, and gave moments to 13 of 22 that have no magnetic order. Its competing phases and elements may have used any of our builds. Put on one zero, their energies agreed within 0.13 meV per atom in nine of ten, but about one magnetic run in fifty ended in another state."}, "notes": ["The moments are spins alone, and a site's is that within a sphere whose radius is about 0.4 of its atom's shortest bond.", "A label such as V1 counts that element's sites, in the structure's order.", "Moments that are too large can reverse the polarisation's sign, as they do in iron.", "r²SCAN puts the magnetic metals Cr, Fe and Co too low in energy beside many of their compounds, so one that has been made can seem unstable, most of all where that element is among its competing phases.", "In our tests r²SCAN made most magnetic metals' net moments too large, a few by over half. A weak moment can be several times too large, and even a large one may not be real.", "r²SCAN's large moments on V made several metals' volumes over 5% too large in our tests."], "caution": "Some of these results are doubtful; see the notes after them.", "values": {"magnetic_order": "ferrimagnetic", "kind_of_order_is_decided_in_this_method": true, "net_moment_μB_per_formula_unit": 1.19, "magnetisation_T": 0.11, "site_moments_μB": {"V1": -1.9, "V2": -1.86, "V3": -1.54, "Cr": 1.78, "Mn1": 2.54, "Mn2": 2.41}, "spin_polarisation_at_fermi_level_percent": -22, "list_of_orders": [{"order": "the ground state's order (spins opposed in all of the Cr–V3 pairs at 2.55 Å and all of the Mn2–V2 pairs at 2.55 Å)", "energy_meV_per_magnetic_atom": 0}, {"order": "spins opposed in half of the Cr–V3 pairs at 2.55 Å and all of the Mn2–V2 pairs at 2.55 Å (0.7 to 1.8 μB on only 4/5 of the V and 0.8 μB on Cr)", "energy_meV_per_magnetic_atom": 91}, {"order": "spins opposed in half of the Cr–V3 pairs at 2.55 Å and all of the Mn2–V2 pairs at 2.55 Å (0.7 to 1.8 μB on only 4/5 of the V and 0.7 μB on Cr)", "energy_meV_per_magnetic_atom": 91}]}, "structure": {"cell": {"a": 2.962, "c": 14.757}, "sites": [["V", "1a", 0, 0, 0], ["V", "2g", 0, 0, 0.201], ["V", "2g", 0, 0, 0.4013], ["Cr", "1d", 0.5, 0.5, 0.5], ["Mn", "2h", 0.5, 0.5, 0.1002], ["Mn", "2h", 0.5, 0.5, 0.3001]], "relaxed_in": "r²SCAN", "starting_structure": "a calculated one from the Open Quantum Materials Database"}, "ground_state": {"method": "r²SCAN", "program": "dft", "energy_above_hull_meV_per_atom": 4}, "notes_on_the_results": {"notes": ["By their coarse meshes of k-points, the list's energies can be several meV off.", "The polarisation is averaged over about 0.1 eV, and is negative since it favours the minority spin.", "Spins are opposed in all of the Cr–V3 pairs at 2.55 Å and in all of the Mn2–V2 pairs at 2.55 Å.", "This is the lowest state found from 95 collinear starts. The list's distances and energies, per V or Cr or Mn atom, are from rougher runs with fewer k-points, on the structure relaxed from parallel spins. Some spins of a parallel start turned over by themselves, so there is no relaxed parallel state to compare with. The list leaves out further states, from +92 up."]}}